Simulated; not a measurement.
{"formula": "C15H11N3O4S", "space_group": "P2_1", "property": "band gap", "method": {"name": "HSE06, without phonons or spin–orbit coupling, but for the values that name the coupling", "program": "dft", "known_error": ""}, "notes": ["Coordinates of k are in the reciprocal axes of the conventional cell."], "structure": {"cell": {"a": 4.916, "b": 20.095, "c": 6.859, "beta": 99.56}, "sites": [["C", "2a", 0.0011, 0, 0.4636], ["C", "2a", -0.0226, 0.2495, 0.6263], ["C", "2a", 0.0121, 0.4649, 0.7117], ["C", "2a", 0.0684, 0.2682, 0.4557], ["C", "2a", 0.0891, 0.1937, 0.7341], ["C", "2a", 0.1878, 0.9171, 0.2756], ["C", "2a", 0.2126, 0.9857, 0.6199], ["C", "2a", 0.2706, 0.2296, 0.3834], ["C", "2a", 0.2864, 0.1552, 0.6673], ["C", "2a", 0.3516, 0.6468, 0.7449], ["C", "2a", 0.3977, 0.902, 0.4313], ["C", "2a", 0.3778, 0.1712, 0.4868], ["C", "2a", 0.3724, 0.2456, 0.2087], ["C", "2a", 0.4099, 0.9368, 0.607], ["C", "2a", 0.4385, 0.7044, 0.8548], ["H", "2a", -0.0158, 0.3114, 0.3718], ["H", "2a", 0.0244, 0.1808, 0.8725], ["H", "2a", 0.1516, 0.5379, 0.5214], ["H", "2a", 0.1832, 0.7774, 0.3199], ["H", "2a", 0.1717, 0.4748, 0.837], ["H", "2a", 0.2056, 0.6132, 0.7968], ["H", "2a", 0.3006, 0.2904, 0.1276], ["H", "2a", 0.3567, 0.7157, 0.9881], ["H", "2a", 0.3943, 0.5896, 0.2475], ["H", "2a", 0.4297, 0.4267, 0.268], ["H", "2a", 0.4516, 0.3642, 0.5861], ["O", "2a", 0.0219, 0.5564, 0.1349], ["O", "2a", 0.0148, 0.392, 0.0446], ["O", "2a", 0.3692, 0.8431, 0.0742], ["O", "2a", 0.4288, 0.0018, 0.9889], ["N", "2a", 0.18, 0.8816, 0.0886], ["N", "2a", 0.4145, 0.102, 0.7811], ["N", "2a", 0.4365, 0.6306, 0.5789], ["S", "2a", 0.2478, 0.0354, 0.8349]], "relaxed_in": "r²SCAN+rVV10", "starting_structure": "a measured one from the Crystallography Open Database"}, "values": {"band_gap_eV": 2.31, "gap_type": "direct", "valence_top_at": "zone-boundary point k = (0.5, 0, 0)", "conduction_bottom_at": "zone-boundary point k = (0.5, 0, 0)", "least_direct_gap_eV": 2.31, "band_gap_with_spin_orbit_eV": 2.31}, "ground_state": {"method": "r²SCAN+rVV10", "program": "dft", "energy_above_hull_meV_per_atom": 344, "band_gap_eV": 1.62, "magnetic_order": "none"}, "notes_on_the_results": {"notes": ["Spin–orbit coupling doesn't change the gap in r²SCAN on this structure, and so is taken not to change HSE06's.", "The remaining notes are on the crystal's structure and ground state.", "Its volume ends 6% smaller than in the measured structure from which it began. The calculation leaves out thermal and zero-point expansion."]}, "run_times": {"this_property": ["HSE06 single point with band energies (68 atoms, 18 k-points, bands at 6 k-points): 1.7 min on 32 vCPUs (Intel Xeon).", "r²SCAN single point, 2 runs (68 atoms): 23 s (16 k-points) and 32 s (72 k-points) on 16 vCPUs (Intel Xeon).", "r²SCAN single point with band energies, 2 runs (68 atoms, 16 k-points): 19 s (bands at 5 k-points) and 67 s (bands at 50 k-points) on 16 vCPUs (Intel Xeon).", "r²SCAN+SOC single point with band energies (68 atoms, 16 k-points, with a search for the band edges over many further k-points): 4.4 min on 16 vCPUs (Intel Xeon).", "Together these used 2.7 vCPU-hours.", "Of these, the runs added for a study of the band edges with spin–orbit coupling (methods run: r²SCAN, r²SCAN+SOC) used 1.8 vCPU-hours.", "A calculation may also rest on runs that weren't added for it."]}}